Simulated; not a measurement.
{"formula": "Mg2Au2In", "space_group": "P4/mbm", "property": "Bader charges", "method": {"name": "r²SCAN, with Bader's analysis of the density", "program": "our DFT code", "known_error": "In our tests on over 100 crystals, our DFT code's and VASP's mean charges of an element differed by 0.01 e in the median, and by about 0.3 e at most, in perchlorates, where our DFT code's match a calculation with all the electrons."}, "notes": ["A Bader charge is not an oxidation state: in a salt it's usually smaller, and in an alloy it also counts how the atoms share the space.", "Our own script averages the atoms' charges, and gives any maximum of the density on a bond between two like atoms of a non-metal or metalloid to those atoms.", "Electrons between the atoms, as in an electride, count as an atom's unless the density has a maximum there.", "The values leave out spin–orbit coupling."], "caution": "The crystal's structure or ground state is in some doubt; see the notes after the results.", "structure": {"cell": {"a": 7.503, "c": 3.46}, "sites": [["Mg", "4g", 0.1569, 0.6569, 0], ["Au", "4h", 0.3612, 0.8612, 0.5], ["In", "2b", 0, 0, 0.5]], "relaxed_in": "r²SCAN", "starting_structure": "a calculated one from the Alexandria database"}, "values": {"mean_charges_e": {"Mg": 1.61, "Au": -1.66, "In": 0.1}, "mean_basin_volumes_Å3": {"Mg": 6.1, "Au": 30.4, "In": 24.5}}, "ground_state": {"method": "r²SCAN", "program": "our DFT code", "energy_above_hull_meV_per_atom": 30, "magnetic_order": "none"}, "notes_on_the_results": {"notes": ["The remaining notes are on the crystal's structure and ground state.", "Another structure of this formula, one built by analogy with a form of Sc₂Au₂In, in space group P4_2/mnm, lies 6 meV per atom below the crystal."]}, "run_times": {"this_property": ["Our DFT code, r²SCAN single point with Bader charges (10 atoms, 448 k-points): 21 s on 4 vCPUs (AMD EPYC)."]}}